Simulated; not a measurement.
{"formula": "TiBr2", "space_group": "P-3m1", "property": "a calculation that gave no result", "of": "relaxed structure and ground state", "method": {"name": "OFR2", "program": "VASP 6.6.1", "in_general": "The crystal is relaxed with density functional theory in VASP, a plane-wave PAW code, using OFR2, a meta-GGA functional that takes the density's Laplacian in place of the orbitals' kinetic energy, with spin. DFT starts from a learned potential's guess (PET-MAD or PET-OMat) where that lies near the starting structure, and from the starting structure too where the guess goes far. A few collinear magnetic orders are tried wherever a moment survives, and the relaxation keeps the starting symmetry unless such an order lowers it. All this is at 0 K, for perfectly ordered crystals, without zero-point energy, spin–orbit coupling, a Hubbard U or long-range dispersion forces. VASP gives the energies, forces and stresses, and our own optimiser moves the atoms and the cell, with the stress corrected for the finite cutoff. In our tests 14 of 17 magnets with up to four atoms gave a result, for 4 to 38 core-hours each, and most larger ones hadn't after three hours on 16 CPUs. Its stress missed its energy's slope by enough to move the volumes of elemental H, Mn and Fe by 4 to 5%, and its forces on Zr were noisy by up to 0.08 eV/Å. Two elements that it doesn't take here converged in it to energies that seem too low by over 0.1 eV per atom, and a compound could do the same."}, "notes": ["Its times may leave out other runs that it had begun."], "structure": {"relaxed_in": null, "starting_structure": "a calculated one from the Materials Project", "before_relaxation": {"space_group": "P-3m1", "cell": {"a": 3.881, "c": 6.424}, "sites": [["Ti", "1a", 0, 0, 0], ["Br", "2d", "1/3", "2/3", 0.2349]]}}, "notes_on_the_results": {"notes": ["The electrons did not reach self-consistency."]}, "run_times": {"this_calculation": ["VASP, OFR2 single point, 10 runs: from 36 s (3 atoms, 144 k-points, light settings) to 37 min (3 atoms, 288 k-points, spin-polarised) on 4 vCPUs (AMD EPYC), summing to 82 min.", "VASP, OFR2 single point, 2 runs (12 atoms, 48 k-points, spin-polarised, light settings): 6.2 to 20 min each on 16 vCPUs (AMD EPYC).", "The learned potential PET-OMat, finite-difference Hessian to precondition DFT's relaxation, 7 runs: from 7 s (6 atoms) to 15 s (3 atoms) on 4 vCPUs (AMD EPYC), summing to 80 s.", "VASP, OFR2 relaxation, with its SCF unconverged, 4 runs (spin-polarised): from 25 min to 51 min (both of those: 3 atoms, 375 k-points) on 16 vCPUs, summing to 2.8 h.", "VASP, OFR2 relaxation, with its SCF unconverged, 2 runs (3 atoms, spin-polarised): 69 min (144 k-points) and 73 min (75 k-points) on 4 vCPUs (AMD EPYC).", "VASP, check of an input that wasn't run, unfinished, 2 runs: 2 s each on 16 vCPUs (AMD EPYC).", "VASP, check of an input that wasn't run, unfinished, 2 runs: 3 s each on 4 vCPUs (AMD EPYC).", "VASP, OFR2 relaxation, 2 runs (3 atoms, spin-polarised, 4 steps): 26 min (75 k-points) and 61 min (144 k-points) on 4 vCPUs (AMD EPYC).", "VASP, OFR2 relaxation, 3 runs (spin-polarised): from 43 min (3 atoms, 288 k-points, 4 steps) to 2.0 h (6 atoms, 60 k-points, 11 steps) on 16 vCPUs (AMD EPYC), summing to 3.5 h.", "Together these used 128 vCPU-hours."]}}